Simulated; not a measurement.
{"formula": "MgIr3Ga2", "space_group": "P4/mmm", "property": "Mössbauer parameters", "of": {"nucleus": "193Ir"}, "method": {"name": "r²SCAN", "program": "dft", "known_error": "These runs use's own PAW data, which differ from the ground state's."}, "notes": ["Spin–orbit coupling is left out, which can move the gradients at and beside Ir. In our tests it moved some heavy elements' by next to nothing, and Bi's in Bi₂Se₃ by over half."], "structure": {"cell": {"a": 3.039, "c": 9.136}, "sites": [["Mg", "1a", 0, 0, 0], ["Ir", "1d", 0.5, 0.5, 0.5], ["Ir", "2h", 0.5, 0.5, 0.1779], ["Ga", "2g", 0, 0, 0.3306]], "relaxed_in": "r²SCAN", "starting_structure": "a calculated one from the Alexandria database"}, "values": {"sites": {"Ir1": {"isomer_shift_mm_per_s": -1.25, "quadrupole_splitting_mm_per_s": -1.3, "Vzz_1e21_V_per_m2": -8.44, "asymmetry": 0, "Vzz_axis": "along c (towards a neighbouring Ir)"}, "Ir2": {"isomer_shift_mm_per_s": -0.78, "quadrupole_splitting_mm_per_s": 0.29, "Vzz_1e21_V_per_m2": 1.87, "asymmetry": 0, "Vzz_axis": "along c"}}, "mean_isomer_shift_mm_per_s": -0.93}, "ground_state": {"method": "r²SCAN", "program": "dft", "energy_above_hull_meV_per_atom": 16, "magnetic_order": "none"}, "notes_on_the_results": {"notes": ["The parameters are for atoms at rest. Velocities are for the γ ray of 73 keV. The splitting has the sign of eQVzz, for the ground level's tabulated quadrupole moment Q of +751 mb (Stone, IAEA, INDC(NDS)-0833, 2021). A site's number counts its element's sites in the structure's order.", "By Löwdin's projections in the DFT code, Ir1's d orbitals hold 8.13 electrons, and dxy + dx²−y² − (dxz + dyz)/2 − dz² is −0.01, with z along the axis of Vzz; Ir2's d orbitals hold 8.34 electrons, and dxy + dx²−y² − (dxz + dyz)/2 − dz² is −0.05, with z along the axis of Vzz. These counts move charge from anions to cations, so they compare only between sites with like neighbours, and to about 0.03 electron. A positive imbalance makes Vzz more positive, but uneven p orbitals, which aren't counted, often outweigh it.", "The isomer shift is against Ir metal, from the density at the nucleus by a straight line that is fitted to the measured shifts of 7 sites. So few sites make the known error itself unsure, and five of them are complex ions, which we calculated in salts of our own choice."]}, "run_times": {"this_property": ["r²SCAN single point with electric field gradients (6 atoms, 4,704 k-points): 96 s on 4 vCPUs (Intel Xeon).", "r²SCAN single point with electric field gradients on a coarser k-mesh as a check (6 atoms, 2,250 k-points): 23 s on 4 vCPUs (Intel Xeon).", "r²SCAN single point (6 atoms, 1,014 k-points): 14 s on 4 vCPUs (AMD EPYC).", "Together these used 8.9 vCPU-minutes."]}}